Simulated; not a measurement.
{"formula": "BiSb3Se6", "space_group": "P2_1/m", "property": "point defect", "of": {"defect": "Yb on Bi's site"}, "method": {"name": "r²SCAN+rVV10 supercell at one k-point, searched from several starting structures in PBEsol, corrected for its size, and set against HSE06's band edges", "program": "VASP 6.6.1, with our DFT code for the band edges and the permittivity, and pydefect 0.10.1 for the correction", "known_error": "Levels of a 4f shell weren't checked against measurement, but in r²SCAN Eu's lay 1.1 and 2.9 eV nearer the valence band, in two crystals, than an empirical model of spectra puts them; formation energies were 0.5 eV off for Schottky and Frenkel pairs, nearly all in halides, and a like calculation of neutral oxygen vacancies was 0.8 eV off."}, "notes": ["Charges from +1 to −1 were calculated, in a supercell of 60 atoms whose images lie 11.9 Å apart. There, at one mean-value k-point, away from Γ, VASP relaxed eight defect structures with PBEsol, and then, with r²SCAN+rVV10, the best at each charge that the defect held. A relaxation stops, often at its first step in the second functional, once it is predicted to gain under 4 meV more in the first or 8 meV in the second, and that gain is counted. One that runs out of steps may have up to 50 meV left. The size correction (after Kumagai and Oba) uses a static permittivity of 31 to 135 by axis.", "Only the nearest neighbours are listed, so longer bonds may be left out.", "The remaining notes are on the crystal's structure and ground state.", "The ground state's band edges weren't searched for again with spin–orbit coupling, so its gap with that may be too wide. The ground state's two gaps alone don't show whether spin–orbit coupling has inverted the bands.", "Without spin–orbit coupling, the gap in r²SCAN+rVV10 of a compound of Pb, Bi or Po can be far wider than the real one, as it is in PbTe and Bi₂Te₃.", "With spin–orbit coupling a gap in r²SCAN+rVV10 is usually too narrow, unless the bands are inverted, so it needn't be nearer the real one than the gap without."], "caution": "Some of these results are doubtful; see the notes after them.", "structure": {"cell": {"a": 11.912, "b": 4.034, "c": 12.282, "beta": 105.68}, "sites": [["Bi", "2e", 0.1757, 0.25, 0.4963], ["Sb", "2e", 0.3521, 0.25, 0.9323], ["Sb", "2e", 0.5865, 0.25, 0.6448], ["Sb", "2e", 0.9426, 0.25, 0.1678], ["Se", "2e", 0.1313, 0.25, 0.9836], ["Se", "2e", 0.2521, 0.25, 0.2946], ["Se", "2e", 0.5859, 0.25, 0.9066], ["Se", "2e", 0.6128, 0.25, 0.4397], ["Se", "2e", 0.7589, 0.25, 0.2428], ["Se", "2e", 0.975, 0.25, 0.6204]], "relaxed_in": "r²SCAN+rVV10", "starting_structure": "a calculated one from the Alexandria database"}, "values": {"stable_charges": null, "transition_levels": null, "formation_energy_with_fermi_level_at_valence_band_top_eV": null, "formation_energy_with_fermi_level_in_mid_gap_eV": null}, "ground_state": {"method": "r²SCAN+rVV10", "program": "our DFT code", "energy_above_hull_meV_per_atom": 23, "magnetic_order": "none"}, "notes_on_the_results": {"notes": ["The band edges are HSE06's, by our DFT code, 0.8 eV apart. Aligned by the mean electrostatic potential, HSE06's valence-band top lies 0.16 eV below r²SCAN+rVV10's, and its conduction-band bottom 0.12 eV above r²SCAN+rVV10's, whose gap is 0.55 eV with the supercell's settings. These values leave out spin–orbit coupling, which narrows the ground state's gap by 0.24 eV. Unless it is said below, a deep level stays put while those edges move, so its depth changes by that edge's shift.", "The defect's levels aren't settled, since at a charge of +1 a run didn't finish or didn't settle.", "The study goes on without counting those runs of the defect, so none of the numbers below is settled. That leaves no calculated state at a charge of +1, though one there may be stable. It may lie far lower, so any formation energy below may be far too high, and any charge beyond those that were calculated is a guess. As the Fermi level rises through the gap, the defect's charge goes from 0 to −1. (0/−1) lies 0.26 eV above the valence-band top and 0.57 eV below the conduction-band bottom. At a charge of 0 the hole has a wide orbital made of the band's own states, so that hole's energy is counted from the valence-band top, and moves with it from r²SCAN to HSE06.", "At a charge of −1, it has 8 Se at 2.99 to 3.25 Å, where Bi had 6 Se at 2.82 to 3.16 Å, and lies 0.4 Å off the site. At a charge of 0, with one unpaired electron and 57% of the atoms' spin on one Yb, it has 8 Se at 2.96 to 3.21 Å, where Bi had 6 Se at 2.82 to 3.16 Å, and lies 0.4 Å off the site.", "Formation energy, not settled: 0.20 eV with the Fermi level in mid-gap (0.36 eV at the valence-band top and −0.21 eV at the conduction-band bottom), under the conditions of growth that favour the defect most, with chemical potentials, counted from the elements at 0 K, of −4.83 eV for Yb and −1.08 eV for Bi, in equilibrium with solid Bi₂Se₃ from the Materials Project, solid Sb₂Se₃ from the Materials Project, solid SbSe₂ (structure by analogy) and solid Yb₃Se₄ (structure by analogy). Where the energy is below zero, the defect would form until it had moved the Fermi level. These energies put the crystal 23 meV per atom above its competing phases of other formulas, which is within the functional's error, so it is taken as level with them, which narrows the chemical potentials' range or fixes them.", "At a charge of 0 the defect can capture an electron from the conduction-band bottom, which frees 0.57 eV. Its luminescence isn't settled, since its levels aren't, so these numbers are only for information. The atoms then move, by 1.8 amu^½ Å in mass-weighted distance, and give 0.09 eV to phonons, so the emission peaks at 0.48 eV. Of that relaxation, 0.07 eV is the correction for the cell's size, mostly for the ions' polarisation beyond it. The motion and its forces are only those within the cell. They relax too little within the cell for the phonons' energy to be told from noise, but by a classical estimate the band is 0.16 eV wide at half its height at 300 K. As it came, that energy is 14 meV, for a Huang–Rhys factor of 6.8, which is only for information. The two states' parabolas cross 0.60 eV up, which is the classical barrier to capture without light. Any error in HSE06's gap passes into these energies.", "At a charge of +1 and −1 at least one starting structure didn't settle, or rearranged the whole cell, and is left out. Where Yb has a partly filled d or f shell, its levels are less sure, since r²SCAN misplaces such a shell. Spin–orbit coupling is left out, though it is strong in the f shell of Yb. Not every starting structure settled in the search for a distortion that traps a hole at a charge of −1, so a lower state at a charge of 0 may have been missed."]}, "run_times": {"this_property": ["Our DFT code, r²SCAN single point, 2 runs (20 atoms): 9 s (18 k-points) and 41 s (72 k-points) on 4 vCPUs.", "Our DFT code, r²SCAN single point with band energies, 2 runs (20 atoms, 48 k-points): 61 s (bands at 26 k-points) and 90 s (bands at 101 k-points) on 4 vCPUs (Intel Xeon 6975P-C).", "Our DFT code, r²SCAN single point with band energies (20 atoms, 48 k-points, bands at 53 k-points): 3 s on one H100 GPU.", "Our DFT code, HSE06 single point with band energies (20 atoms, 36 k-points, bands at 7 k-points): 2.4 h on 32 vCPUs (Intel Xeon).", "Our DFT code, r²SCAN single point with band energies (20 atoms, 36 k-points, bands at 4 k-points): 65 s on 4 vCPUs (Intel Xeon).", "Our DFT code, r²SCAN DFPT Γ-point phonons, permittivity and Born charges with their ground state (20 atoms, 48 k-points, 144-point k-mesh for the density and further k-points of its own for the field's response): 6.9 min on 16 vCPUs (AMD EPYC).", "Our DFT code, r²SCAN DFPT Γ-point phonons with their ground state (20 atoms, 180 k-points): 5.4 min on 16 vCPUs (AMD EPYC).", "pydefect, finite-size charge corrections, 7 runs: 2 s each on 4 vCPUs, summing to 14 s.", "Its runs, timed or not, include those on the perfect crystal, and any on an element, but not those behind its hull of competing phases."]}}